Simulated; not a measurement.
{"material": "amorphous Ta₄₂Hf₃₇Si₂₁ oxide", "family": "amorphous high-κ oxides", "design": {"base": "Ta", "second": "Hf", "second_percent": 37, "third": "Si", "third_percent": 21, "fourth": null, "fourth_percent": 0, "nitrogen": 0}, "nominal_atomic_percent": {"Hf": 11.53, "O": 68.85, "Si": 6.54, "Ta": 13.08}, "method": "One cell of this glass, which learned potentials quenched from the melt and DFT then relaxed. One cell's values scatter about the glass's. Springs kept the hot anions from pairing. So fast a quench leaves more disorder than a real glass has, and the composition may really crystallise or unmix. VASP then calculated the cells in r²SCAN+rVV10 at one k-point, without spin. A cell counts as relaxed if no force is over 0.15 eV/Å. A learned potential proposes how the ions follow a strain or a field, and directions in which it slides are pinned. That can leave one cell's modulus a fifth too high. The moduli are Voigt's averages, an upper bound. Neighbours are counted within 1.32 times the cation's usual distance to its three nearest anions, and their means are over the cations. The mean bond length averages each kind of bond's median. The formation energy is from the elements' crystals and molecules, whose runs had their own cutoff and k-meshes, with no correction. The electrons' responses are plain r²SCAN's. The spectrum is of independent electrons on a finer mesh, with the empty bands raised by HSE06's shift. Tauc's line is fitted where α is 30,000 to 200,000 per cm, and no gap is given where it ends well below the cells' lowest transitions. The index is at 633 nm, from ε∞ in a finite field, with that spectrum's dispersion.", "check_against_measurements": {"summary": "Against measurements on dense films and bulk glasses of oxides and oxynitrides, this method's mean error, and its root-mean-square error in a change, were: density 1% low and 5% (45 cases); Young's modulus 18% low and 21% (29 cases); index 1% high and 3% (34 cases); dielectric constant κ 3% low and 37% (76 cases); Tauc gap 13% low and 23% (31 cases, and 1 with no value). Over amorphous materials of all sorts, they were 1% high and 2% for 50 bond lengths, and 1% high and 13% for 53 coordination numbers. No formation energy or thermal conductivity was compared.", "properties": {"density": {"bar": "met", "least_change_taken_as_resolved": "12%"}, "Young's modulus": {"bar": "missed, with an error in a change of 21% (23% among films), against a bar of 11% and 64% for predicting no change", "least_change_taken_as_resolved": "26%"}, "refractive index": {"bar": "missed, with an error in a change of 4.1% among films, against a bar of 3.5% and 19% for predicting no change", "least_change_taken_as_resolved": "7%"}, "dielectric constant κ": {"bar": "missed, with an error in a change of 37% (45% among films), against a bar of 15% and 90% for predicting no change", "least_change_taken_as_resolved": "57%"}, "Tauc gap": {"bar": "missed, with an error in a change of 23%, against a bar of 9% and 39% for predicting no change", "least_change_taken_as_resolved": "26%"}, "mean bond length": {"bar": "missed, with an error in a change of 2.7% among films, against a bar of 2% and 22% for predicting no change", "least_change_taken_as_resolved": "4%"}, "mean coordination number": {"bar": "missed, with an error in a change of 13% (15% among films), against a bar of 10% and 69% for predicting no change", "least_change_taken_as_resolved": "17%"}}}, "atoms_in_the_cell": {"Hf": 12, "O": 71, "Si": 6, "Ta": 14}, "density_g_per_cm3": 6.877, "youngs_modulus_gpa": 92.07, "mean_coordination": 5.406, "mean_bond_length_angstrom": 1.956, "formation_energy_ev_per_atom": -3.225, "static_dielectric_constant": 12.171, "refractive_index": 1.939, "tauc_gap_ev": 4.664, "bulk_modulus_gpa": 77.354, "shear_modulus_gpa": 35.367, "electronic_dielectric_constant": 3.641, "hse06_gap_between_levels_at_gamma_ev": 4.886, "failures": [], "structure_from_the_learned_potential": {"cubic_cell_side_angstrom": 11.367, "positions_angstrom": {"Hf": [[0.23, 9.966, 6.697], [4.072, 7.374, 10.217], [5.015, 5.461, 5.04], [7.25, 7.521, 10.982], [9.193, 4.526, 9.401], [6.935, 7.725, 5.895], [2.875, 4.725, 8.348], [10.306, 5.761, 1.166], [7.159, 3.147, 0.297], [10.28, 1.056, 9.329], [2.083, 4.563, 0.414], [10.871, 10.563, 2.927]], "O": [[6.098, 1.686, 2.745], [4.615, 5.769, 9.08], [8.745, 7.56, 6.57], [0.269, 9.179, 1.475], [7.457, 6.049, 9.537], [2.894, 7.971, 0.343], [1.934, 3.35, 7.271], [10.301, 6.585, 3.001], [6.427, 4.593, 1.332], [5.117, 6.133, 3.09], [9.712, 4.287, 5.227], [1.55, 6.18, 7.852], [3.634, 9.07, 9.048], [2.954, 3.416, 10.212], [10.987, 6.579, 5.626], [6.395, 9.142, 7.14], [6.803, 11.179, 0.684], [1.847, 10.637, 7.608], [9.9, 2.894, 8.712], [4.656, 11.165, 7.3], [10.471, 11.197, 7.726], [4.717, 7.659, 5.211], [8.25, 9.457, 10.625], [9.071, 4.232, 0.228], [3.886, 10.566, 0.907], [11.106, 8.245, 7.65], [0.1, 8.152, 10.338], [1.883, 8.759, 5.664], [5.399, 6.693, 0.333], [1.79, 10.355, 10.844], [5.864, 8.333, 9.781], [3.562, 5.054, 6.448], [9.264, 7.271, 0.21], [0.867, 5.838, 1.246], [3.55, 1.49, 2.129], [3.808, 10.736, 4.924], [5.605, 10.488, 2.827], [5.299, 2.166, 11.277], [9.274, 9.826, 1.862], [3.775, 4.884, 1.205], [8.37, 2.031, 1.454], [7.757, 2.549, 4.614], [1.522, 11.043, 2.468], [7.403, 8.705, 4.194], [7.182, 5.669, 4.801], [6.033, 3.927, 6.4], [2.844, 8.749, 2.919], [6.28, 10.945, 9.551], [10.918, 1.205, 2.597], [4.898, 3.311, 8.702], [1.261, 2.973, 1.437], [8.143, 4.538, 7.507], [7.029, 8.381, 1.443], [0.977, 1.222, 9.341], [6.057, 6.314, 7.056], [1.288, 4.615, 4.537], [11.049, 5.233, 10.354], [10.531, 10.726, 10.68], [10.399, 4.131, 2.528], [8.4, 0.838, 10.157], [10.724, 2.062, 11.18], [10.976, 10.208, 4.793], [7.242, 3.635, 9.729], [3.714, 1.85, 5.937], [10.205, 6.041, 8.211], [8.054, 0.067, 3.57], [3.78, 0.977, 9.593], [1.669, 2.061, 4.349], [2.227, 5.975, 10.15], [6.045, 0.711, 5.237], [4.036, 3.935, 4.276]], "Si": [[7.012, 1.224, 4.03], [7.523, 10.961, 10.593], [4.29, 2.472, 9.975], [5.175, 5.605, 1.599], [10.211, 7.085, 6.927], [4.559, 0.511, 5.839]], "Ta": [[10.205, 9.149, 0.079], [5.151, 0.473, 1.575], [2.216, 11.314, 9.3], [6.24, 4.833, 8.314], [7.831, 4.129, 5.653], [10.946, 5.281, 4.237], [3.369, 8.926, 4.688], [10.129, 2.537, 1.428], [1.767, 1.581, 2.605], [2.651, 3.423, 5.492], [7.376, 9.717, 2.675], [0.455, 6.621, 9.291], [5.307, 9.816, 8.454], [2.314, 9.5, 1.158]]}}, "structure_relaxed_by_dft": {"cubic_cell_side_angstrom": 11.302, "positions_angstrom": {"Hf": [[0.204, 9.886, 6.653], [4.023, 7.328, 10.144], [5.003, 5.42, 4.987], [7.202, 7.477, 10.882], [9.164, 4.509, 9.342], [6.886, 7.688, 5.866], [2.856, 4.695, 8.299], [10.248, 5.765, 1.152], [7.162, 3.069, 0.282], [10.247, 1.06, 9.263], [2.052, 4.544, 0.408], [10.761, 10.513, 2.913]], "O": [[6.064, 1.668, 2.761], [4.6, 5.716, 9.019], [8.682, 7.556, 6.596], [0.234, 9.103, 1.491], [7.448, 6.001, 9.467], [2.889, 7.893, 0.361], [1.874, 3.352, 7.234], [10.201, 6.627, 2.954], [6.412, 4.532, 1.299], [5.111, 6.107, 3.046], [9.701, 4.33, 5.2], [1.616, 6.223, 7.791], [3.569, 9.085, 9.035], [2.925, 3.375, 10.157], [10.928, 6.645, 5.569], [6.334, 9.145, 7.059], [6.759, 11.107, 0.702], [1.821, 10.582, 7.501], [9.859, 2.882, 8.624], [4.57, 11.143, 7.294], [10.374, 11.104, 7.685], [4.691, 7.593, 5.185], [8.202, 9.425, 10.538], [9.04, 4.194, 0.229], [3.837, 10.501, 0.939], [11.046, 8.183, 7.683], [0.131, 8.111, 10.31], [1.844, 8.67, 5.649], [5.369, 6.622, 0.282], [1.749, 10.259, 10.796], [5.814, 8.292, 9.686], [3.568, 5.005, 6.415], [9.202, 7.24, 0.159], [0.876, 5.833, 1.277], [3.507, 1.509, 2.121], [3.764, 10.674, 4.903], [5.547, 10.417, 2.837], [5.275, 2.139, 11.232], [9.192, 9.768, 1.818], [3.756, 4.823, 1.188], [8.359, 1.998, 1.49], [7.776, 2.498, 4.6], [1.487, 10.967, 2.47], [7.383, 8.613, 4.148], [7.151, 5.62, 4.761], [6.024, 3.874, 6.374], [2.792, 8.658, 2.92], [6.278, 10.935, 9.473], [10.854, 1.215, 2.604], [4.877, 3.244, 8.656], [1.207, 2.975, 1.435], [8.123, 4.524, 7.462], [6.957, 8.304, 1.406], [1.004, 1.157, 9.277], [6.034, 6.262, 7.004], [1.309, 4.649, 4.491], [11.011, 5.214, 10.3], [10.469, 10.691, 10.612], [10.341, 4.156, 2.529], [8.36, 0.909, 10.168], [10.689, 2.07, 11.091], [10.876, 10.137, 4.767], [7.219, 3.59, 9.659], [3.695, 1.866, 5.9], [10.189, 5.957, 8.128], [8.033, 0.031, 3.555], [3.77, 0.915, 9.597], [1.618, 2.059, 4.354], [2.229, 5.939, 10.094], [6.023, 0.688, 5.241], [4.011, 3.906, 4.217]], "Si": [[6.998, 1.19, 4.033], [7.49, 10.936, 10.548], [4.256, 2.426, 9.933], [5.161, 5.548, 1.563], [10.148, 7.055, 6.898], [4.52, 0.513, 5.812]], "Ta": [[10.132, 9.108, 0.074], [5.089, 0.492, 1.576], [2.238, 11.16, 9.229], [6.207, 4.759, 8.251], [7.831, 4.09, 5.618], [10.903, 5.333, 4.183], [3.336, 8.856, 4.68], [10.105, 2.56, 1.411], [1.714, 1.574, 2.608], [2.624, 3.422, 5.454], [7.303, 9.644, 2.641], [0.468, 6.62, 9.212], [5.279, 9.794, 8.414], [2.264, 9.417, 1.175]]}}, "run_times": ["melt and quench on the learned potential PET-MAD-S 1.6 (with VASP's single points, to correct its pressure), 6 runs (96 to 103 atoms): 7,653 to 12,889 s each on 4 vCPUs (AMD EPYC).", "r²SCAN+rVV10 relaxation in VASP, 6 runs (96 to 103 atoms): 261 to 675 s each on 16 vCPUs (AMD EPYC, Intel Xeon).", "r²SCAN response to a field in VASP, 4 runs (96 to 103 atoms): 1,162 to 1,988 s each on 16 vCPUs (AMD EPYC, Intel Xeon).", "r²SCAN+rVV10 force constants in VASP, 4 runs (96 to 103 atoms): 448 to 1,617 s each on 16 vCPUs (AMD EPYC, Intel Xeon).", "r²SCAN+rVV10 elastic constants in VASP, 6 runs (96 to 103 atoms): 800 to 1,306 s each on 16 vCPUs (AMD EPYC, Intel Xeon).", "HSE06 levels in VASP, 4 runs (96 to 103 atoms): 211 to 285 s each on 16 vCPUs (AMD EPYC, Intel Xeon).", "r²SCAN optical spectrum in VASP, 4 runs (96 to 103 atoms): 433 to 867 s each on 16 vCPUs (AMD EPYC, Intel Xeon).", "r²SCAN response to a field in VASP (again, by damped steps, as the Born charges had missed their sum rule) (96 atoms): 1,661 s on 16 vCPUs (Intel Xeon)."]}